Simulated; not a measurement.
{"formula": "La2CuO4", "space_group": "I4/mmm", "property": "surface energy and band edges", "of": {"face": "(0 0 1)", "termination": "O, with La at 0.61 Å beneath it as cut"}, "method": {"name": "r²SCAN on a slab", "program": "dft", "known_error": "Magnets with a gap are untested, and on ten faces of other crystals ionisation energies were on average 0.8 eV too low in r²SCAN and 0.4 eV off in HSE06, and up to 1.7 and 1.1 too low."}, "notes": ["The slab was started in the crystal's magnetic order, and no other was tried at the face.", "The band edges are the crystal's own, and leave out the face's states in the gap.", "The moments are sizes, for each element's outermost atoms, however deep those lie. Each is within a sphere whose radius is about 0.4 of its atom's shortest bond, so a change in that bond at the face changes the value by that alone.", "The cut breaks 14.0 La–O (2.33 Å) bonds per nm², for the two new faces together.", "The slab's atoms weren't shaken in DFT, so any distortion that orders the orbitals at the face may have been missed. In our tests with a U on six faces whose ions have a choice of orbitals, shaking lowered two surface energies, by 12 and 23%.", "The slab is bare and stoichiometric. A learned potential (PET-OMat) chose its cut and starting positions, from which r²SCAN relaxed it, with its middle held. A reconstruction may have been missed.", "The remaining notes are on the crystal's structure and ground state.", "A measured crystal that otherwise matches it is reported with a distortion to a lower symmetry, which the calculated one lacks.", "r²SCAN can choose the wrong magnetic order, or give one to a crystal that really has none."], "caution": "Some of these results are doubtful; see the notes after them.", "structure": {"cell": {"a": 3.784, "c": 13.182}, "sites": [["La", "4e", 0, 0, 0.3613], ["Cu", "2a", 0, 0, 0], ["O", "4c", 0, 0.5, 0], ["O", "4e", 0, 0, 0.1848]], "relaxed_in": "r²SCAN", "starting_structure": "a calculated one from the Materials Project", "slab": {"atoms": 42, "thickness_A": 19.8, "surface_cell": {"a": 5.35, "b": 5.35, "gamma": 90.0}}}, "values": {"surface_energy_J_per_m2": 1.3, "ionisation_energy_eV": 4.15, "electron_affinity_eV": 3.29, "gap_at_face_eV": 0.57, "filled_surface_states_above_valence_top_eV": 0.29, "tensile_surface_stress_averaged_over_directions_N_per_m": 4.2, "outer_atoms_move_out_from_slab_middle_A": {"O": -0.1}, "moment_within_spheres_of_topmost_atoms_μB": {"Cu": 0.49}, "their_moment_within_spheres_in_the_crystal_μB": {"Cu": 0.5}}, "ground_state": {"method": "r²SCAN", "program": "dft", "energy_above_hull_meV_per_atom": 29, "magnetic_order": "antiferromagnetic"}, "notes_on_the_results": {"notes": ["Relaxed in a learned potential, the crystal itself gains a little by distorting, which may have lowered this surface energy by up to 0.06 J/m².", "A calculation of the band edges in HSE06 failed, since the slab's spins changed in one of its runs.", "Another cut of this face, which the learned potential puts about as low or lower, wasn't calculated to the end or failed a check.", "The remaining notes are on the crystal's structure and ground state.", "The crystal lies 29 meV per atom above another structure of this formula, one from the Materials Project in space group I4/mmm too but with its atoms arranged differently.", "Without a U, the gap in r²SCAN of a compound with moments on an open d shell can be several times too narrow."]}, "run_times": {"this_property": ["The learned potential PET-OMat, first guess at the structure, which DFT may not use (14 atoms): 9 s on 4 vCPUs (AMD EPYC).", "The learned potential PET-OMat, screening and relaxations of candidate slabs, 4 runs: from 44 s (at most 96 atoms, 1 face) to 5.6 min (at most 200 atoms, 4 faces) on 16 vCPUs (AMD EPYC), summing to 12 min.", "r²SCAN single point, 17 runs (spin-polarised): from 9 s (14 atoms, 6×6×6 k-mesh) to 24 min (84 atoms, 16 k-points, cell with vacuum) on 16 vCPUs (AMD EPYC), summing to 1.7 h.", "r²SCAN single point, 2 runs (spin-polarised): 45 s (28 atoms, 9 k-points, cell with vacuum) and 50 s (14 atoms, 160 k-points) on 4 vCPUs (AMD EPYC).", "r²SCAN single point (84 atoms, 56 k-points, spin-polarised, cell with vacuum): 47 min on 32 vCPUs (AMD EPYC).", "r²SCAN relaxation in a fixed cell, 9 runs (spin-polarised, cell with vacuum): from 93 s (28 atoms, 25 k-points, 6 steps) to 44 min (42 atoms, 49 k-points, 7 steps) on 16 vCPUs, summing to 2.4 h.", "r²SCAN single point with band energies, 4 runs (spin-polarised, cell with vacuum): from 2.5 min (42 atoms, 36 k-points, bands at 28 k-points) to 30 min (84 atoms, 16 k-points, bands at 20 k-points) on 16 vCPUs (AMD EPYC), summing to 73 min.", "r²SCAN single point with band energies, 2 runs (14 atoms, bands at 1 k-point, spin-polarised): 12 s (36 k-points) and 22 s (162 k-points) on 4 vCPUs (AMD EPYC).", "HSE06 single point with band energies (14 atoms, 36 k-points, bands at 5 k-points, spin-polarised): 3.0 min on 16 vCPUs (AMD EPYC).", "HSE06 single point, 3 runs (spin-polarised, cell with vacuum): from 33 min (28 atoms, 9 k-points) to 82 min (42 atoms, 9 k-points) on 16 vCPUs (AMD EPYC), summing to 3.2 h.", "r²SCAN single point, with its SCF unconverged (84 atoms, 56 k-points, spin-polarised, cell with vacuum): 87 min on 32 vCPUs (AMD EPYC).", "r²SCAN single point, out of memory (84 atoms, 56 k-points, spin-polarised, cell with vacuum): 2 s on 32 vCPUs (AMD EPYC).", "HSE06 single point, unfinished (56 atoms, 6 k-points, spin-polarised, cell with vacuum): 5.0 h on 16 vCPUs (AMD EPYC).", "Together these used 292 vCPU-hours.", "These runs were for 5 cuts of its faces together."]}}